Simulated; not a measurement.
{"material": "amorphous SiO₂/largely crystalline HfO₂ with an oxide layer of 50% Ce and 50% Sc", "family": "dipole layers between amorphous silica and largely crystalline hafnia", "design": {"dopant": "Sc", "codopant": "Ce", "share": 50}, "added_cations_1e14_per_cm2": {"Ce": 3.63, "Sc": 3.63}, "method": "Learned potentials made this structure. NEP89 quenched the two films, and PET-MAD relaxed them, and then, with every mass set to 25 u, melted the middle of the stack at 5000 K, held it at 3200 K for 4.5 ps, cooled it to 1400 K in 9 ps and then to 100 K, and relaxed it. r²SCAN at 500 eV (PAW, Γ point, dipole correction) then relaxed it for up to 12 steps, towards 0.12 eV/Å. Atoms tagged 0 stayed where the potentials put them, and those tagged 2 moved as one body. The undoped stacks' and crystalline oxides' values were calculated beforehand in the DFT code, with the same PAW files. A threshold shift is the vacuum step of a blank, which is the same stack with a layer of HfO₂, less this stack's.", "check_against_measurements": "This method missed its check: for six elements, differences between mean shifts were 0.32 V off, where 0.25 was allowed and predicting no change gives 0.44. That supports a large change's direction, and not its size. The other quantities are unchecked. No measured shift was compared for Ce. Measured with Sc alone, in other stacks: −0.05 V for a whole film of its oxide, with fixed charge taken out (Adachi et al., ECS Transactions 11(4), 157, 2007).", "limits": "There is no silicon channel, gate metal or fixed charge, and the layer was put at the interface by hand. The potentials have no explicit long-range electrostatics. PET-MAD's energies favour large dipoles more than r²SCAN's do, so it probably exaggerates differences between layers. The slab's free faces can set its gap. The melt's height is fixed by an assumed volume for each oxide, which the added thickness mostly repeats.", "note": "This is one small glass. Its step scatters from glass to glass by 0.6 to 1.2 V, depending on the layer, so only the mean of many is a prediction. A state's shares are as the DFT code divides it among the atoms, and another division would give other shares.", "zero_of_the_shifts": "The blank only adds HfO₂ to HfO₂, which should shift nothing, yet its vacuum step lies 0.26 ± 0.05 V from that of the stack with no layer, for an unknown cause. So the zero of these shifts is unsure by about that much, and those from the blank were mostly more negative than the measured ones.", "threshold_shift_of_all_cells_V": {"mean": -0.417, "standard_error": 0.062, "cells": 126, "mean_from_the_stack_with_no_layer": -0.152}, "r2SCAN": {"vacuum_step_hafnia_less_silica_eV": -2.042, "slab_gap_eV": 1.163, "highest_filled_state_shares": {"O": 0.95, "Si": 0.02, "Hf": 0.0, "Ce": 0.0, "Sc": 0.02}, "lowest_empty_state_shares": {"O": 0.04, "Si": 0.0, "Hf": 0.0, "Ce": 0.96, "Sc": 0.0}, "threshold_shift_V": 1.067, "largest_force_left_eV_per_angstrom": 0.078, "dopants": {"Ce": {"effective_coordination_number": 5.65, "oxygen_bond_angstrom": 2.299, "share_of_its_oxygens_on_Si": 0.32, "share_of_its_oxygens_on_Hf": 0.68}, "Sc": {"effective_coordination_number": 4.76, "oxygen_bond_angstrom": 2.068, "share_of_its_oxygens_on_Si": 0.56, "share_of_its_oxygens_on_Hf": 0.5}}, "Si_O_Si_bridges": 42, "oxygens_on_one_Si": 13, "O_O_bonds": 0}, "structure_from_the_learned_potentials": {"cell_angstrom": [10.5, 10.5, 29.0], "elements": "O O O O O O Si O Si Si Si O O O O O Si Si Si O O O O O O Si Si Si O O O Si O O O O Si O O O O Si O O O O Si Si O O Si Si O O Si O O O O O Si Si Si Si O O O Si O O O Si O O Hf O O Hf O Hf O O O Hf O Hf O O O O Hf O Hf Hf Hf Hf O O O O O O Hf O O O Hf O Hf O O O O Hf O O Hf Hf O O O Hf O O Hf O Hf O O O Hf Hf O O O Hf Hf O O O O Hf O O O Ce O O O Sc O O Ce O O O Sc O Sc O Ce O Ce Sc O O", "tags": "1011100110110100010100100110001000010111100100001000111100111110010101012111221222212211122121112112112221111211222212122112211221112212211122211111111111111111111111", "positions_angstrom": [[8.137, 2.663, 9.914], [5.072, 6.774, 6.518], [5.666, 6.048, 9.974], [7.923, 4.704, 11.588], [1.318, 8.257, 11.906], [7.881, 7.636, 6.181], [1.552, 8.604, 6.523], [6.041, 8.458, 11.037], [4.085, 5.714, 9.821], [4.148, 9.952, 6.356], [9.071, 2.398, 13.527], [3.356, 7.048, 10.448], [2.979, 3.093, 6.425], [4.138, 4.978, 13.088], [3.766, 5.393, 8.248], [9.77, 1.144, 8.612], [4.413, 2.364, 6.657], [5.961, 8.115, 12.671], [8.202, 1.289, 9.016], [3.531, 4.449, 10.643], [1.189, 4.68, 8.007], [5.832, 3.13, 6.349], [3.674, 0.495, 13.454], [2.469, 7.542, 7.388], [9.342, 5.638, 5.46], [1.856, 6.984, 11.083], [4.045, 1.194, 11.901], [9.357, 4.074, 5.906], [6.7, 7.83, 8.372], [0.802, 9.751, 7.387], [0.924, 6.77, 9.809], [0.252, 5.694, 8.868], [4.373, 0.968, 5.808], [9.897, 6.681, 7.868], [2.63, 5.498, 5.925], [8.097, 7.032, 10.496], [3.447, 0.871, 8.81], [9.687, 2.899, 12.052], [0.642, 9.84, 9.948], [5.628, 1.339, 12.084], [9.626, 6.369, 12.724], [7.42, 2.819, 6.628], [1.883, 1.278, 8.626], [5.091, 5.786, 15.219], [0.444, 3.66, 5.818], [4.423, 2.023, 8.245], [1.805, 4.212, 6.55], [0.62, 0.262, 8.626], [8.138, 6.109, 15.161], [3.784, 10.035, 7.948], [9.432, 7.019, 6.327], [6.34, 7.835, 6.795], [6.96, 6.823, 12.844], [9.942, 4.656, 9.883], [6.615, 7.37, 9.911], [1.809, 5.65, 12.05], [8.34, 2.939, 5.22], [7.462, 1.465, 7.562], [4.513, 7.641, 13.239], [3.702, 0.598, 10.421], [2.917, 4.304, 12.196], [8.223, 6.265, 11.942], [4.076, 6.325, 14.063], [3.541, 6.37, 6.973], [8.438, 3.956, 7.304], [7.574, 0.108, 9.847], [2.795, 9.296, 5.65], [8.961, 3.729, 10.796], [5.598, 9.187, 6.23], [9.36, 9.531, 11.913], [0.24, 7.899, 5.784], [0.425, 9.625, 11.548], [7.991, 3.159, 21.761], [1.664, 4.717, 19.23], [2.783, 6.564, 19.607], [6.343, 8.366, 16.171], [7.99, 10.16, 21.762], [4.152, 1.405, 22.259], [6.977, 1.912, 18.823], [1.487, 6.654, 23.354], [8.035, 1.407, 23.719], [0.019, 6.656, 21.96], [0.018, 3.156, 21.962], [8.362, 3.182, 19.525], [2.782, 4.905, 23.73], [1.487, 3.154, 23.354], [8.899, 8.326, 20.086], [1.741, 1.723, 18.801], [4.013, 1.4, 20.074], [8.034, 4.907, 23.717], [6.742, 3.154, 23.348], [9.287, 0.867, 17.419], [9.404, 4.905, 22.246], [2.903, 3.134, 19.572], [5.461, 5.011, 18.386], [7.931, 7.345, 16.622], [0.341, 1.405, 23.774], [0.871, 9.629, 18.926], [2.471, 1.888, 15.481], [5.595, 1.404, 23.78], [6.679, 4.378, 16.962], [4.188, 3.34, 17.942], [1.488, 10.154, 23.354], [0.34, 4.906, 23.776], [2.741, 6.658, 21.773], [3.702, 8.506, 15.992], [0.29, 5.259, 17.794], [9.008, 6.202, 17.98], [3.336, 10.354, 15.59], [0.017, 10.154, 21.963], [0.197, 6.832, 16.086], [9.281, 1.485, 20.16], [5.265, 10.155, 21.967], [6.741, 6.654, 23.348], [2.782, 1.408, 23.731], [5.594, 8.404, 23.779], [0.561, 8.617, 17.211], [9.405, 1.405, 22.247], [1.335, 10.096, 16.108], [2.74, 3.159, 21.771], [7.992, 6.659, 21.761], [6.82, 4.596, 15.052], [6.196, 9.861, 18.54], [2.782, 8.407, 23.728], [4.154, 8.404, 22.257], [6.572, 6.967, 18.341], [8.069, 6.489, 19.714], [5.594, 4.904, 23.779], [8.034, 8.406, 23.716], [6.86, 4.72, 19.736], [4.989, 8.416, 17.551], [2.571, 10.33, 19.565], [0.34, 8.404, 23.776], [5.265, 3.155, 21.967], [5.392, 3.05, 14.693], [6.742, 10.154, 23.349], [9.405, 8.405, 22.246], [1.186, 4.253, 16.276], [4.082, 6.528, 18.055], [2.598, 6.228, 14.71], [5.266, 6.654, 21.965], [4.152, 4.904, 22.258], [2.74, 10.161, 21.772], [4.071, 4.926, 20.122], [1.266, 7.062, 18.423], [0.452, 5.7, 14.273], [9.109, 8.851, 17.208], [7.92, 1.266, 13.357], [1.114, 0.334, 12.345], [7.602, 10.377, 11.787], [5.142, 0.702, 16.003], [10.336, 1.917, 14.438], [3.424, 3.823, 15.486], [8.423, 3.632, 14.327], [3.119, 2.558, 12.092], [1.897, 3.856, 13.586], [5.298, 1.139, 18.082], [6.425, 9.508, 13.318], [5.934, 1.104, 14.09], [9.364, 4.968, 20.19], [8.305, 10.288, 19.13], [9.709, 3.503, 18.015], [0.353, 1.848, 16.825], [1.643, 1.752, 13.485], [3.653, 10.242, 17.864], [3.57, 8.448, 19.985]]}, "structure_after_r2SCAN": {"cell_angstrom": [10.5, 10.5, 29.0], "elements": "O O O O O O Si O Si Si Si O O O O O Si Si Si O O O O O O Si Si Si O O O Si O O O O Si O O O O Si O O O O Si Si O O Si Si O O Si O O O O O Si Si Si Si O O O Si O O O Si O O Hf O O Hf O Hf O O O Hf O Hf O O O O Hf O Hf Hf Hf Hf O O O O O O Hf O O O Hf O Hf O O O O Hf O O Hf Hf O O O Hf O O Hf O Hf O O O Hf Hf O O O Hf Hf O O O O Hf O O O Ce O O O Sc O O Ce O O O Sc O Sc O Ce O Ce Sc O O", "tags": "1011100110110100010100100110001000010111100100001000111100111110010101012111221222212211122121112112112221111211222212122112211221112212211122211111111111111111111111", "positions_angstrom": [[8.137, 2.638, 9.949], [5.072, 6.774, 6.518], [5.75, 5.988, 9.952], [8.01, 4.674, 11.64], [1.479, 8.272, 11.878], [7.881, 7.636, 6.181], [1.552, 8.604, 6.523], [6.152, 8.422, 11.0], [4.164, 5.705, 9.784], [4.148, 9.952, 6.356], [9.35, 2.373, 13.438], [3.452, 7.052, 10.388], [2.979, 3.093, 6.425], [4.324, 4.976, 13.001], [3.766, 5.393, 8.248], [9.77, 1.144, 8.612], [4.413, 2.364, 6.657], [6.12, 8.124, 12.627], [8.202, 1.289, 9.016], [3.607, 4.427, 10.58], [1.189, 4.68, 8.007], [5.832, 3.13, 6.349], [3.86, 0.424, 13.3], [2.469, 7.542, 7.388], [9.342, 5.638, 5.46], [1.963, 6.994, 11.034], [4.279, 1.17, 11.817], [9.357, 4.074, 5.906], [6.7, 7.83, 8.372], [0.802, 9.751, 7.387], [0.97, 6.736, 9.818], [0.252, 5.694, 8.868], [4.373, 0.968, 5.808], [9.897, 6.681, 7.868], [2.63, 5.498, 5.925], [8.175, 6.97, 10.406], [3.447, 0.871, 8.81], [9.868, 2.896, 11.95], [0.674, 9.798, 9.912], [5.864, 1.297, 11.968], [9.82, 6.37, 12.52], [7.42, 2.819, 6.628], [1.883, 1.278, 8.626], [5.342, 5.784, 15.088], [0.444, 3.66, 5.818], [4.423, 2.023, 8.245], [1.805, 4.212, 6.55], [0.62, 0.262, 8.626], [8.537, 6.129, 14.911], [3.784, 10.035, 7.948], [9.432, 7.019, 6.327], [6.34, 7.835, 6.795], [7.123, 6.823, 12.803], [9.933, 4.655, 9.851], [6.678, 7.323, 9.88], [1.979, 5.678, 12.029], [8.34, 2.939, 5.22], [7.462, 1.465, 7.562], [4.668, 7.648, 13.162], [3.79, 0.585, 10.392], [3.081, 4.296, 12.137], [8.361, 6.256, 11.858], [4.268, 6.328, 13.982], [3.541, 6.37, 6.973], [8.438, 3.956, 7.304], [7.637, 0.056, 9.813], [2.795, 9.296, 5.65], [9.012, 3.704, 10.776], [5.598, 9.187, 6.23], [9.495, 9.43, 11.929], [0.24, 7.899, 5.784], [0.537, 9.597, 11.513], [8.473, 3.254, 21.443], [2.082, 4.796, 19.018], [3.19, 6.643, 19.313], [6.674, 8.352, 15.893], [8.473, 10.255, 21.444], [4.634, 1.501, 21.94], [7.344, 1.993, 18.589], [1.969, 6.75, 23.035], [8.517, 1.503, 23.4], [0.501, 6.752, 21.642], [0.5, 3.251, 21.644], [8.731, 3.253, 19.252], [3.264, 5.0, 23.412], [1.97, 3.25, 23.036], [9.352, 8.407, 19.767], [2.144, 1.821, 18.57], [4.454, 1.484, 19.753], [8.516, 5.002, 23.398], [7.224, 3.249, 23.03], [9.526, 0.939, 17.111], [9.887, 5.001, 21.928], [3.334, 3.228, 19.293], [5.879, 5.111, 18.112], [8.319, 7.42, 16.336], [0.823, 1.5, 23.456], [1.259, 9.765, 18.561], [2.814, 1.903, 15.336], [6.077, 1.499, 23.461], [7.087, 4.454, 16.698], [4.572, 3.447, 17.63], [1.97, 10.249, 23.036], [0.822, 5.001, 23.458], [3.223, 6.754, 21.454], [3.984, 8.508, 15.83], [0.648, 5.295, 17.641], [9.366, 6.257, 17.68], [3.66, 10.354, 15.379], [0.499, 10.25, 21.645], [0.529, 6.843, 15.849], [9.717, 1.575, 19.84], [5.748, 10.25, 21.648], [7.223, 6.749, 23.029], [3.264, 1.503, 23.413], [6.076, 8.499, 23.461], [0.95, 8.639, 16.913], [9.887, 1.5, 21.928], [1.651, 10.119, 15.774], [3.222, 3.255, 21.453], [8.474, 6.754, 21.443], [7.128, 4.674, 14.795], [6.589, 9.929, 18.269], [3.264, 8.502, 23.41], [4.636, 8.5, 21.939], [6.957, 7.062, 18.088], [8.479, 6.578, 19.415], [6.076, 5.0, 23.461], [8.516, 8.502, 23.398], [7.279, 4.822, 19.468], [5.363, 8.474, 17.314], [2.956, 10.419, 19.279], [0.822, 8.499, 23.458], [5.748, 3.25, 21.648], [5.718, 3.115, 14.511], [7.224, 10.249, 23.03], [9.887, 8.5, 21.928], [1.559, 4.234, 16.167], [4.472, 6.589, 17.776], [2.818, 6.159, 14.648], [5.748, 6.749, 21.647], [4.634, 5.0, 21.94], [3.222, 10.256, 21.454], [4.518, 5.007, 19.821], [1.625, 7.134, 18.196], [0.608, 5.648, 14.088], [9.503, 8.908, 16.924], [8.206, 1.24, 13.275], [1.205, 0.361, 12.234], [7.775, 10.33, 11.729], [5.489, 0.714, 15.785], [10.628, 1.936, 14.341], [3.712, 3.844, 15.33], [8.727, 3.619, 14.235], [3.419, 2.56, 12.089], [2.047, 3.822, 13.452], [5.682, 1.198, 17.835], [6.605, 9.51, 13.257], [6.261, 1.182, 13.968], [9.828, 5.068, 19.846], [8.705, 10.353, 18.845], [10.072, 3.54, 17.748], [0.698, 1.868, 16.666], [1.91, 1.694, 13.371], [4.017, 10.324, 17.597], [3.995, 8.537, 19.649]]}, "run_times": ["melt and quench of 2 cells with the learned potential PET-MAD, 64 runs (166 atoms): 2,159 to 4,455 s each on 4 vCPUs (AMD EPYC, Intel Xeon).", "r²SCAN relaxation, 127 runs (166 atoms): 387 to 5,953 s each on 16 vCPUs (AMD EPYC, Intel Xeon).", "HSE06 single point, 4 runs (166 atoms): 468 to 1,099 s each on 16 vCPUs (AMD EPYC, Intel Xeon)."]}